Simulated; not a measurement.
{"formula": "Sr2RhIrSn4", "space_group": "Amm2", "property": "electric field gradients and quadrupole couplings", "method": {"name": "r²SCAN", "program": "dft", "known_error": "These runs use's own PAW data, which differ from the ground state's."}, "notes": ["The gradients are for atoms at rest. Vzz is the tensor's principal value of largest size. A coupling is the size of eQVzz/h, for the isotope's tabulated quadrupole moment Q (Stone, IAEA, INDC(NDS)-0833, 2021). A site's number counts its element's sites in the structure's order.", "Spin–orbit coupling is left out, which can move the gradients at and beside Ir and Sn. In our tests it moved some heavy elements' by next to nothing, and Bi's in Bi₂Se₃ by over half."], "caution": "Some of these results are doubtful; see the notes after them.", "structure": {"cell": {"a": 7.652, "b": 4.371, "c": 11.683}, "sites": [["Sr", "2a", 0, 0, 0], ["Sr", "2b", 0.5, 0, 0.1178], ["Rh", "2a", 0, 0, 0.2736], ["Ir", "2b", 0.5, 0, 0.8438], ["Sn", "4c", 0.1991, 0, 0.7146], ["Sn", "4c", 0.2998, 0, 0.4006]], "relaxed_in": "r²SCAN", "starting_structure": "a calculated one from the Open Quantum Materials Database"}, "values": {"sites": {"Sr1": {"Vzz_1e21_V_per_m2": -5.64, "asymmetry": 0.91, "isotope": "87Sr", "quadrupole_coupling_size_MHz": 41.6, "highest_NQR_line_MHz": 6.45}, "Sr2": {"Vzz_1e21_V_per_m2": -6.64, "asymmetry": 0.68, "isotope": "87Sr", "quadrupole_coupling_size_MHz": 49.0, "highest_NQR_line_MHz": 7.84}, "Rh": {"Vzz_1e21_V_per_m2": -3.33, "asymmetry": 0.14}, "Ir": {"Vzz_1e21_V_per_m2": -11.2, "asymmetry": 0.3, "Vzz_axis": "along b", "isotope": "191Ir", "quadrupole_coupling_size_MHz": 222, "highest_NQR_line_MHz": 112}, "Sn1": {"Vzz_1e21_V_per_m2": 13.0, "asymmetry": 0.37}, "Sn2": {"Vzz_1e21_V_per_m2": 15.1, "asymmetry": 0.26}}}, "ground_state": {"method": "r²SCAN", "program": "dft", "energy_above_hull_meV_per_atom": 2, "magnetic_order": "none"}, "notes_on_the_results": {"notes": ["By Löwdin's projections in the DFT code, Ir's d orbitals hold 8.23 electrons, and dxy + dx²−y² − (dxz + dyz)/2 − dz² is −0.03, with z along the axis of Vzz. These counts move charge from anions to cations, so they compare only between sites with like neighbours, and to about 0.03 electron. A positive imbalance makes Vzz more positive, but uneven p orbitals, which aren't counted, often outweigh it.", "The gradient at Ir is less sure than the known error says.", "At Sr1, Sr2, Rh, Sn1 and Sn2, a coarser mesh of k-points may change the gradient by up to a quarter, or by 0.04 × 10²¹ V/m² where it is small.", "Where the asymmetry is near 1, Vzz's sign and axis say little."]}, "run_times": {"this_property": ["r²SCAN single point with electric field gradients (8 atoms, 2,058 k-points): 4.6 min on 4 vCPUs (Intel Xeon).", "r²SCAN single point with electric field gradients on a coarser k-mesh as a check (8 atoms, 960 k-points): 3.3 min on 4 vCPUs (Intel Xeon).", "r²SCAN single point (8 atoms, 540 k-points): 48 s on 4 vCPUs (AMD EPYC).", "Together these used 35 vCPU-minutes."]}}